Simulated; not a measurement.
{"formula": "RhGe", "space_group": "Pnma", "property": "Bader charges", "method": {"name": "r²SCAN, with Bader's analysis of the density", "program": "our DFT code", "known_error": "In our tests on over 100 crystals, our DFT code's and VASP's mean charges of an element differed by 0.01 e in the median, and by about 0.3 e at most, in perchlorates, where our DFT code's match a calculation with all the electrons."}, "notes": ["A Bader charge is not an oxidation state: in a salt it's usually smaller, and in an alloy it also counts how the atoms share the space.", "Our own script averages the atoms' charges, and gives any maximum of the density on a bond between two like atoms of a non-metal or metalloid to those atoms.", "Electrons between the atoms, as in an electride, count as an atom's unless the density has a maximum there."], "values": {"mean_charges_e": {"Rh": -0.42, "Ge": 0.42}, "mean_basin_volumes_Å3": {"Rh": 16.5, "Ge": 13.7}}, "structure": {"cell": {"a": 5.653, "b": 3.336, "c": 6.411}, "sites": [["Rh", "4c", 0.0044, 0.25, 0.204], ["Ge", "4c", 0.1926, 0.25, 0.5664]], "relaxed_in": "r²SCAN", "starting_structure": "a measured one from the Crystallography Open Database"}, "ground_state": {"method": "r²SCAN", "program": "our DFT code", "energy_above_hull_meV_per_atom": 0, "magnetic_order": "none"}, "run_times": {"this_property": ["Our DFT code, r²SCAN single point with Bader charges (8 atoms, 756 k-points): 26 s on 4 vCPUs (AMD EPYC)."]}}